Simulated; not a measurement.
{"formula": "MgCoGe", "space_group": "Pnma", "property": "magnetic ground state among collinear orders", "method": {"name": "r²SCAN", "program": "dft", "known_error": "On metals of V to Ni other than oxides and halides in our tests, it told rightly whether a magnet has a net moment or is an antiferromagnet in 82 of 96, made strong magnets' net moments 14% too large on average, and gave moments to 13 of 22 that have no magnetic order. Its competing phases and elements may have used any of our builds. Put on one zero, their energies agreed within 0.13 meV per atom in nine of ten, but about one magnetic run in fifty ended in another state."}, "notes": ["The moments are spins alone, and a site's is that within a sphere whose radius is about 0.4 of its atom's shortest bond.", "r²SCAN puts the magnetic metals Cr, Fe and Co too low in energy beside many of their compounds, so one that has been made can seem unstable, most of all where that element is among its competing phases.", "Plain r²SCAN's moments in the antiferromagnetic metals that we tested were about right where the measured ones are large, but 1 to 2 μB too high where those are about 2 μB or less. Plain r²SCAN also gives moments, small or large, to many metals that have no magnetic order."], "caution": "Some of these results are doubtful; see the notes after them.", "structure": {"cell": {"a": 6.536, "b": 3.974, "c": 6.825}, "sites": [["Mg", "4c", 0.0019, 0.25, 0.1802], ["Co", "4c", 0.3561, 0.25, 0.9514], ["Ge", "4c", 0.2088, 0.25, 0.625]], "relaxed_in": "r²SCAN", "starting_structure": "a calculated one from the Open Quantum Materials Database"}, "values": {"magnetic_order": "antiferromagnetic", "kind_of_order_is_decided_in_this_method": true, "net_moment_μB_per_formula_unit": 0.0, "site_moments_μB": {"Co": [0.83, -0.83]}, "list_of_orders": [{"order": "the ground state's order (spins opposed in half of the Co–Co pairs at 2.81 Å, all at 4.25 Å, none at 5.21 Å and all at 6.79 Å)", "energy_meV_per_magnetic_atom": -17.5}, {"order": "spins opposed in half of the Co–Co pairs at 2.81 Å, all at 4.25 Å, all at 5.21 Å and none at 6.79 Å (0.7 μB on Co)", "energy_meV_per_magnetic_atom": -7.2}, {"order": "spins opposed in half of the Co–Co pairs at 2.81 Å, half at 4.25 Å, half at 5.21 Å and all at 6.79 Å (0.6 μB on Co)", "energy_meV_per_magnetic_atom": -5.2}, {"order": "spins opposed in half of the Co–Co pairs at 2.81 Å, half at 4.25 Å, half at 5.21 Å and none at 6.79 Å (0.5 μB on Co)", "energy_meV_per_magnetic_atom": -2.1}, {"order": "no moments", "energy_meV_per_magnetic_atom": 0}]}, "ground_state": {"method": "r²SCAN", "program": "dft", "energy_above_hull_meV_per_atom": 16}, "notes_on_the_results": {"notes": ["By their coarse meshes of k-points, the list's energies can be several meV off.", "The crystal lies 16 meV per atom above another structure of this formula, one from the Materials Project in space group P4/nmm.", "Spins are opposed in half of the Co–Co pairs at 2.82 Å and in all at 3.97 Å. The spins form (011) layers 1.4 to 2.1 Å apart, two up and two down.", "This is the lowest state found from 15 collinear starts. The list's distances and energies, per Co, are from rougher runs with fewer k-points, on the structure relaxed from parallel spins. With the two compared states relaxed and with the full k-points, this state lies 18.3 meV per Co below the state without moments.", "In its magnetic order, a distortion strains the crystal by up to 0.2%, which is averaged out in the structure that is given."]}}